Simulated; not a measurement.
{"formula": "MgMn4S6", "space_group": "P-1", "property": "Bader charges", "method": {"name": "r²SCAN, with Bader's analysis of the density", "program": "our DFT code", "known_error": "In our tests on over 100 crystals, our DFT code's and VASP's mean charges of an element differed by 0.01 e in the median, and by about 0.3 e at most, in perchlorates, where our DFT code's match a calculation with all the electrons."}, "notes": ["Sites are numbered by element in the order of the structure's list, and are given only where an element's atoms differ by 0.05 e or more.", "A Bader charge is not an oxidation state: in a salt it's usually smaller, and in an alloy it also counts how the atoms share the space.", "Our own script averages the atoms' charges, and gives any maximum of the density on a bond between two like atoms of a non-metal or metalloid to those atoms.", "Electrons between the atoms, as in an electride, count as an atom's unless the density has a maximum there.", "The remaining notes are on the crystal's structure and ground state.", "r²SCAN can give a metal moments that are too large, or that the real one lacks, and can choose the wrong order.", "r²SCAN's large moments on Mn made several metals' volumes over 5% too large in our tests."], "caution": "The crystal's structure or ground state is in some doubt; see the notes after the results.", "values": {"mean_charges_e": {"Mg": 1.69, "Mn": 1.31, "S": -1.16}, "charges_of_unlike_sites_e": {"S1": -1.17, "S2": -1.18, "S3": -1.12}, "mean_basin_volumes_Å3": {"Mg": 5.3, "Mn": 10.8, "S": 24.8}}, "structure": {"cell": {"a": 6.11, "b": 6.129, "c": 6.807, "alpha": 63.76, "beta": 89.63, "gamma": 62.84}, "sites": [["Mg", "1a", 0, 0, 0], ["Mn", "2i", 0.1666, 0.6669, 0.5077], ["Mn", "2i", 0.351, 0.3063, 0.0277], ["S", "2i", 0.0911, 0.1604, 0.2558], ["S", "2i", 0.2476, 0.187, 0.7563], ["S", "2i", 0.4227, 0.5129, 0.2296]], "relaxed_in": "r²SCAN", "starting_structure": "a calculated one from the Materials Project"}, "ground_state": {"method": "r²SCAN", "program": "our DFT code", "energy_above_hull_meV_per_atom": 71, "magnetic_order": "antiferromagnetic", "kind_of_order_is_decided_in_this_method": false}, "notes_on_the_results": {"notes": ["The remaining notes are on the crystal's structure and ground state.", "The crystal's relaxation began in space group R-3 with 11 atoms in the primitive cell, and didn't keep that symmetry.", "The magnetic order is undecided, since the states that were compared may fill their orbitals differently.", "Against the structure on which the magnetic orders were first compared, the lowest one's relaxation strains the crystal by up to 4.4% and shifts atoms by up to 0.12 Å.", "The ground state's bands, in r²SCAN, touch or overlap only slightly, and that functional can close a real gap."]}, "run_times": {"this_property": ["Our DFT code, r²SCAN single point with Bader charges (22 atoms, 224 k-points, spin-polarised): 1.8 min on 16 vCPUs (AMD EPYC)."]}}